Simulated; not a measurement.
{"formula": "FeRhO4", "space_group": "P2_1/c", "property": "electric field gradients and quadrupole couplings", "method": {"name": "r²SCAN+U (U = 2.5 eV on Fe)", "program": "dft", "known_error": "In our tests on 74 crystals, none a known magnet or with a U, 83 quadrupole couplings lay typically 10% from the measured ones, but small ones can be far off, and in four salts with nearly degenerate d orbitals Fe's Mössbauer splittings were mostly 1.6 to 3 times too large."}, "notes": ["The gradients are for atoms at rest. Vzz is the tensor's principal value of largest size. A coupling is the size of eQVzz/h, for the isotope's tabulated quadrupole moment Q (Stone, IAEA, INDC(NDS)-0833, 2021). A site's number counts its element's sites in the structure's order.", "The gradients are those of the magnetic state, whose order, uneven filling of the orbitals or slight distortion can give a site a gradient or an asymmetry that the structure's symmetry forbids. Where it makes a site's atoms differ, the largest is given. An NQR line leaves out the hyperfine field of that order, which would split it.", "The remaining notes are on the crystal's structure and ground state.", "r²SCAN+U can choose the wrong magnetic order, or give one to a crystal that really has none."], "caution": "Some of these results are doubtful; see the notes after them.", "structure": {"cell": {"a": 5.456, "b": 4.459, "c": 5.458, "beta": 111.89}, "sites": [["Fe", "2a", 0, 0, 0], ["Rh", "2d", 0.5, 0, 0.5], ["O", "4e", 0.1586, 0.2022, 0.3477], ["O", "4e", 0.3443, 0.7089, 0.6584]], "relaxed_in": "r²SCAN+U (U = 2.5 eV on Fe)", "starting_structure": "a calculated one from the Alexandria database"}, "values": {"sites": {"Fe": {"Vzz_1e21_V_per_m2": 2.95, "asymmetry": 0.51}, "Rh": {"Vzz_1e21_V_per_m2": -6.17, "asymmetry": 0.49}, "O1": {"Vzz_1e21_V_per_m2": -9.01, "asymmetry": 0.46, "Vzz_axis": "at 89° to its shortest bond (to Fe)", "isotope": "17O", "quadrupole_coupling_size_MHz": 5.58, "highest_NQR_line_MHz": 1.61}, "O2": {"Vzz_1e21_V_per_m2": -8.05, "asymmetry": 0.92, "Vzz_axis": "at 87° to its shortest bond (to Rh)", "isotope": "17O", "quadrupole_coupling_size_MHz": 4.98, "highest_NQR_line_MHz": 1.34}}}, "ground_state": {"method": "r²SCAN+U", "program": "dft", "energy_above_hull_meV_per_atom": 80, "magnetic_order": "ferrimagnetic"}, "notes_on_the_results": {"notes": ["By Löwdin's projections, O1's p orbital along the axis of Vzz holds 1.78 electrons, and the two across it 1.59 each on average; O2's p orbital along the axis of Vzz holds 1.74 electrons, and the two across it 1.58 each on average. These counts move charge from anions to cations, so they compare only between sites with like neighbours, and to about 0.03 electron. In our tests an imbalance of under 0.2 electron followed the gradient poorly.", "At Fe and Rh, a coarser mesh of k-points may change the gradient by up to a quarter, or by 0.04 × 10²¹ V/m² where it is small.", "Where the asymmetry is near 1, Vzz's sign and axis say little.", "The remaining notes are on the crystal's structure and ground state.", "The electrons with a U may settle in several states, and this is the lowest that a search found in this cell.", "The crystal comes out as a metal with its U, which suits insulators: a U favours moments, and an order of charges or orbitals that would open a gap can be missed.", "The ground state leaves out spin–orbit coupling, which is strong on Rh, and can change or remove the moments, and with them the order and any gap."]}, "run_times": {"this_property": ["r²SCAN+U single point with electric field gradients, 2 runs (12 atoms, spin-polarised): 44 s (672 k-points) and 1.8 min (1,584 k-points) on 16 vCPUs (AMD EPYC).", "r²SCAN+U single point (12 atoms, 720 k-points, spin-polarised): 63 s on 16 vCPUs (AMD EPYC).", "Together these used 57 vCPU-minutes."]}}